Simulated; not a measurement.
{"material": "amorphous SiO₂/largely crystalline HfO₂ with an oxide layer of 50% Gd and 50% Ta", "family": "dipole layers between amorphous silica and largely crystalline hafnia", "design": {"dopant": "Gd", "codopant": "Ta", "share": 50}, "added_cations_1e14_per_cm2": {"Gd": 3.63, "Ta": 3.63}, "method": "Learned potentials made this structure. NEP89 quenched the two films, and PET-MAD relaxed them, and then, with every mass set to 25 u, melted the middle of the stack at 5000 K, held it at 3200 K for 4.5 ps, cooled it to 1400 K in 9 ps and then to 100 K, and relaxed it. r²SCAN in VASP at 420 eV (PAW, Γ point, dipole correction) then relaxed it for up to 12 steps, towards 0.12 eV/Å. Atoms tagged 0 stayed where the potentials put them, and those tagged 2 moved as one body. A threshold shift is the vacuum step of a blank, which is the same stack with a layer of HfO₂, less this stack's. The learned potential is poor for open 4f shells, so it melted Y in place of Gd, and only the DFT relaxation tells the two apart. There Gd is trivalent, with its 4f electrons held in the core, so their levels are left out of the gap. Our DFT code has no PAW file of Eu, Gd or Yb with 4f in the core, so VASP calculated these cells. The undoped ones are our DFT code's.", "check_against_measurements": "This method missed its check: for six elements, differences between mean shifts were 0.32 V off, where 0.25 was allowed and predicting no change gives 0.44. That supports a large change's direction, and not its size. The other quantities are unchecked. Measured with Gd alone, in other stacks: about −0.35 V from a cap of unknown dose, though +0.11 V without the gate's silicon overlayer (Caraveo-Frescas et al., Applied Physics Letters, 2012).", "limits": "There is no silicon channel, gate metal or fixed charge, and the layer was put at the interface by hand. The potentials have no explicit long-range electrostatics. PET-MAD's energies favour large dipoles more than r²SCAN's do, so it probably exaggerates differences between layers. The slab's free faces can set its gap. The melt's height is fixed by an assumed volume for each oxide, which the added thickness mostly repeats.", "note": "This is one small glass. Its step scatters from glass to glass by 0.6 to 1.2 V, depending on the layer, so only the mean of many is a prediction. A state's shares are of its weight inside VASP's PAW spheres, and another division would give other shares.", "zero_of_the_shifts": "The blank only adds HfO₂ to HfO₂, which should shift nothing, yet its vacuum step lies 0.26 ± 0.05 V from that of the stack with no layer, for an unknown cause. So the zero of these shifts is unsure by about that much, and those from the blank were mostly more negative than the measured ones. This layer's mean shift is negative from the blank and positive from the stack with no layer, so the calculation doesn't show which way it moves a threshold.", "threshold_shift_of_all_cells_V": {"mean": -0.164, "standard_error": 0.07, "cells": 128, "mean_from_the_stack_with_no_layer": 0.1}, "r2SCAN": {"vacuum_step_hafnia_less_silica_eV": -0.822, "slab_gap_eV": 3.609, "highest_filled_state_shares": {"O": 0.93, "Si": 0.0, "Hf": 0.04, "Gd": 0.01, "Ta": 0.01}, "lowest_empty_state_shares": {"O": 0.16, "Si": 0.0, "Hf": 0.12, "Gd": 0.0, "Ta": 0.71}, "threshold_shift_V": -0.185, "largest_force_left_eV_per_angstrom": 0.665, "dopants": {"Gd": {"effective_coordination_number": 4.83, "oxygen_bond_angstrom": 2.278, "share_of_its_oxygens_on_Si": 0.47, "share_of_its_oxygens_on_Hf": 0.53}, "Ta": {"effective_coordination_number": 5.36, "oxygen_bond_angstrom": 1.973, "share_of_its_oxygens_on_Si": 0.0, "share_of_its_oxygens_on_Hf": 0.9}}, "Si_O_Si_bridges": 43, "oxygens_on_one_Si": 9, "O_O_bonds": 0}, "structure_from_the_learned_potentials": {"cell_angstrom": [10.5, 10.5, 29.0], "elements": "O Si O Si O O O O O O Si O Si O O O O Si O Si O O O Si O O Si O O O O Si Si Si O O Si O Si O O O O O O O Si Si Si O Si O Si Si O Si O O O O Si O Si Si O O O O O O Si O O Hf O O Hf Hf Hf Hf O Hf O O Hf O Hf Hf Hf Hf O Hf O O O Hf O O Hf Hf O O O O O O O O O O O Hf Hf O O O O O Hf O Hf Hf O Hf Hf O O O Hf O O O O O O O Hf O O O O O O O O O O Gd O Ta Ta Gd Ta O O O O O O O Gd O O O O Ta O Gd", "tags": "011100111010010010100100011001100000111000110001110100000111101111111011211212222112122221111221122112222122121211212221211211122221121111121211111111111111111111111111", "positions_angstrom": [[3.092, 1.121, 7.378], [0.822, 9.169, 10.282], [5.382, 5.657, 9.566], [6.178, 9.542, 10.765], [2.183, 6.984, 5.586], [3.866, 6.94, 7.627], [1.831, 2.188, 9.391], [0.217, 7.626, 10.056], [3.503, 1.201, 11.198], [9.058, 6.115, 8.296], [3.381, 9.901, 11.821], [5.565, 9.463, 7.219], [1.804, 0.98, 8.343], [9.345, 2.25, 10.234], [3.583, 2.873, 5.563], [0.832, 9.074, 6.225], [7.68, 4.316, 9.884], [8.568, 6.41, 6.785], [1.67, 10.009, 9.125], [7.041, 9.083, 7.781], [3.903, 4.361, 7.86], [10.049, 7.857, 13.087], [1.005, 6.893, 7.898], [4.42, 4.039, 6.346], [9.868, 6.897, 5.896], [7.027, 8.99, 11.968], [5.187, 1.845, 11.326], [9.535, 0.22, 5.217], [8.294, 2.97, 7.846], [0.896, 1.543, 11.77], [4.556, 9.215, 10.945], [8.001, 0.454, 5.749], [0.483, 0.132, 5.951], [3.167, 1.306, 5.772], [6.786, 10.088, 5.012], [8.024, 4.979, 6.162], [2.57, 5.31, 11.558], [6.544, 4.866, 12.008], [7.863, 4.893, 13.031], [7.524, 7.674, 7.027], [7.779, 2.079, 5.571], [0.487, 0.898, 7.398], [6.851, 8.999, 9.374], [9.211, 5.408, 12.324], [7.997, 10.326, 7.279], [5.934, 3.531, 6.553], [3.774, 6.914, 5.982], [8.984, 3.567, 9.3], [2.112, 2.219, 10.977], [1.959, 9.216, 11.477], [7.532, 3.424, 6.495], [3.911, 5.519, 12.36], [3.947, 5.738, 8.734], [5.308, 9.598, 5.622], [4.627, 8.132, 5.271], [0.841, 7.464, 6.374], [4.285, 0.281, 5.205], [5.278, 3.179, 10.42], [6.115, 0.697, 10.7], [10.037, 10.122, 10.67], [9.863, 1.126, 11.329], [4.343, 5.45, 5.518], [10.489, 6.288, 9.044], [6.191, 4.544, 10.435], [10.353, 4.624, 9.487], [1.265, 5.876, 12.403], [2.386, 3.673, 11.495], [2.772, 5.79, 9.938], [9.004, 0.938, 12.695], [1.712, 0.873, 5.14], [10.344, 6.291, 13.174], [5.401, 2.177, 12.863], [3.786, 3.152, 21.982], [9.206, 6.676, 19.844], [9.988, 10.353, 14.988], [8.987, 8.399, 23.936], [3.667, 6.89, 16.642], [10.284, 3.148, 23.564], [2.372, 8.4, 22.464], [5.036, 3.148, 23.566], [6.507, 10.148, 22.174], [8.962, 1.96, 14.653], [3.628, 10.183, 13.357], [9.036, 6.647, 21.978], [1.368, 8.382, 18.814], [8.987, 1.401, 23.936], [10.284, 6.647, 23.564], [10.285, 10.147, 23.565], [7.621, 1.398, 22.461], [1.551, 1.469, 18.703], [2.608, 8.386, 20.445], [6.887, 1.654, 18.095], [5.185, 1.19, 19.623], [9.036, 10.147, 21.979], [3.738, 8.401, 23.94], [8.304, 6.213, 15.882], [0.272, 6.687, 18.416], [3.737, 4.905, 23.94], [2.371, 4.901, 22.465], [4.211, 3.071, 19.823], [8.126, 6.398, 18.103], [0.928, 4.898, 23.986], [3.737, 1.401, 23.939], [8.987, 4.9, 23.937], [1.259, 6.65, 22.175], [5.244, 4.977, 20.166], [9.038, 3.148, 21.978], [6.18, 8.397, 23.984], [2.591, 10.119, 18.577], [6.509, 3.148, 22.176], [10.358, 8.548, 20.082], [5.035, 10.147, 23.565], [4.062, 10.069, 19.954], [7.906, 8.367, 20.358], [6.18, 1.398, 23.987], [1.89, 8.449, 16.454], [1.258, 3.148, 22.177], [1.258, 10.15, 22.176], [7.622, 4.898, 22.461], [7.889, 1.375, 20.159], [2.371, 1.399, 22.465], [1.422, 4.982, 18.693], [10.364, 4.898, 20.126], [7.621, 8.399, 22.461], [8.92, 10.038, 19.793], [2.722, 4.943, 20.289], [5.099, 6.198, 18.098], [3.786, 10.149, 21.981], [5.035, 6.647, 23.565], [6.508, 6.648, 22.174], [3.787, 6.651, 21.98], [7.801, 5.069, 20.272], [5.55, 0.644, 16.817], [0.929, 8.398, 23.988], [10.403, 1.229, 19.839], [0.396, 3.21, 18.28], [9.406, 3.104, 19.846], [2.721, 1.455, 20.375], [2.141, 5.286, 16.802], [0.929, 1.397, 23.988], [7.568, 10.073, 18.137], [6.18, 4.897, 23.986], [2.85, 3.055, 18.348], [10.468, 9.878, 17.875], [5.085, 8.46, 16.53], [3.807, 2.924, 14.897], [4.228, 5.963, 15.15], [8.472, 9.225, 13.476], [5.065, 8.288, 19.879], [0.808, 10.003, 16.229], [6.611, 9.496, 16.457], [1.962, 3.343, 15.863], [6.718, 4.962, 18.484], [7.963, 8.178, 15.791], [0.104, 2.825, 14.939], [1.73, 1.093, 16.539], [6.949, 4.887, 16.579], [2.803, 6.863, 18.605], [9.99, 5.887, 14.767], [6.735, 10.225, 14.706], [5.026, 4.536, 13.865], [8.016, 1.708, 16.375], [8.059, 3.376, 18.438], [5.605, 3.3, 18.317], [7.253, 5.909, 14.153], [4.202, 6.612, 19.926], [7.94, 3.446, 13.744], [4.795, 1.002, 14.636]]}, "structure_after_r2SCAN": {"cell_angstrom": [10.5, 10.5, 29.0], "elements": "O Si O Si O O O O O O Si O Si O O O O Si O Si O O O Si O O Si O O O O Si Si Si O O Si O Si O O O O O O O Si Si Si O Si O Si Si O Si O O O O Si O Si Si O O O O O O Si O O Hf O O Hf Hf Hf Hf O Hf O O Hf O Hf Hf Hf Hf O Hf O O O Hf O O Hf Hf O O O O O O O O O O O Hf Hf O O O O O Hf O Hf Hf O Hf Hf O O O Hf O O O O O O O Hf O O O O O O O O O O Gd O Ta Ta Gd Ta O O O O O O O Gd O O O O Ta O Gd", "tags": "011100111010010010100100011001100000111000110001110100000111101111111011211212222112122221111221122112222122121211212221211211122221121111121211111111111111111111111111", "positions_angstrom": [[3.092, 1.121, 7.378], [0.87, 9.161, 10.297], [5.45, 5.694, 9.432], [6.184, 9.646, 10.772], [2.183, 6.984, 5.586], [3.866, 6.94, 7.627], [1.932, 2.221, 9.35], [0.28, 7.61, 10.066], [3.561, 1.305, 11.248], [9.058, 6.115, 8.296], [3.319, 10.107, 11.962], [5.565, 9.463, 7.219], [1.804, 0.98, 8.343], [9.528, 2.234, 9.997], [3.583, 2.873, 5.563], [0.832, 9.074, 6.225], [7.791, 4.302, 9.887], [8.568, 6.41, 6.785], [1.675, 10.019, 9.123], [7.041, 9.083, 7.781], [3.903, 4.361, 7.86], [10.502, 8.024, 12.998], [1.005, 6.893, 7.898], [4.42, 4.039, 6.346], [9.868, 6.897, 5.896], [7.13, 9.139, 11.903], [5.312, 1.925, 11.325], [9.535, 0.22, 5.217], [8.294, 2.97, 7.846], [0.963, 1.5, 11.644], [4.605, 9.404, 11.287], [8.001, 0.454, 5.749], [0.483, 0.132, 5.951], [3.167, 1.306, 5.772], [6.786, 10.088, 5.012], [8.024, 4.979, 6.162], [2.888, 5.27, 11.528], [6.854, 5.429, 11.754], [8.256, 5.409, 12.629], [7.524, 7.674, 7.027], [7.779, 2.079, 5.571], [0.487, 0.898, 7.398], [6.764, 8.999, 9.37], [9.751, 5.602, 12.026], [7.997, 10.326, 7.279], [5.934, 3.531, 6.553], [3.774, 6.914, 5.982], [9.061, 3.586, 9.215], [2.17, 2.272, 10.938], [2.009, 9.299, 11.474], [7.532, 3.424, 6.495], [4.35, 5.233, 12.104], [3.947, 5.738, 8.734], [5.308, 9.598, 5.622], [4.627, 8.132, 5.271], [0.841, 7.464, 6.374], [4.285, 0.281, 5.205], [5.443, 3.31, 10.516], [6.11, 0.781, 10.52], [10.051, 10.087, 10.669], [9.938, 1.167, 11.136], [4.343, 5.45, 5.518], [10.504, 6.286, 9.037], [6.308, 4.708, 10.394], [10.44, 4.619, 9.374], [1.808, 6.023, 12.497], [2.354, 3.718, 11.513], [2.848, 5.804, 9.943], [8.937, 1.176, 12.375], [1.712, 0.873, 5.14], [10.81, 6.464, 13.008], [5.556, 2.079, 12.875], [4.545, 3.828, 21.223], [9.938, 7.35, 19.125], [10.414, 10.693, 14.401], [9.745, 9.075, 23.177], [4.223, 7.48, 15.879], [11.042, 3.824, 22.805], [3.131, 9.076, 21.704], [5.794, 3.824, 22.807], [7.266, 10.824, 21.415], [9.016, 2.34, 14.131], [3.189, 10.505, 13.534], [9.794, 7.323, 21.22], [2.072, 9.069, 18.003], [9.745, 2.077, 23.177], [11.042, 7.323, 22.805], [11.043, 10.823, 22.806], [8.379, 2.074, 21.702], [2.217, 2.105, 17.861], [3.383, 9.071, 19.652], [7.451, 2.259, 17.715], [5.897, 1.993, 19.249], [9.794, 10.823, 21.22], [4.496, 9.077, 23.181], [8.892, 6.719, 15.446], [0.933, 7.351, 17.685], [4.496, 5.581, 23.181], [3.13, 5.577, 21.706], [4.794, 3.798, 19.148], [8.74, 6.958, 17.499], [1.686, 5.574, 23.228], [4.496, 2.077, 23.18], [9.746, 5.576, 23.178], [2.017, 7.326, 21.416], [5.959, 5.708, 19.481], [9.796, 3.824, 21.219], [6.939, 9.073, 23.225], [3.321, 10.816, 17.767], [7.267, 3.824, 21.416], [11.107, 9.238, 19.309], [5.793, 10.823, 22.806], [4.78, 10.831, 19.143], [8.677, 9.006, 19.621], [6.938, 2.074, 23.228], [2.494, 8.953, 15.761], [2.016, 3.824, 21.418], [2.017, 10.826, 21.417], [8.38, 5.574, 21.702], [8.636, 2.039, 19.501], [3.129, 2.076, 21.706], [2.13, 5.629, 17.936], [11.1, 5.519, 19.347], [8.379, 9.075, 21.702], [9.692, 10.696, 19.078], [3.438, 5.597, 19.551], [5.714, 6.837, 17.385], [4.545, 10.825, 21.222], [5.793, 7.323, 22.806], [7.266, 7.324, 21.415], [4.545, 7.327, 21.221], [8.544, 5.701, 19.6], [5.937, 1.058, 16.793], [1.688, 9.074, 23.229], [11.101, 1.936, 19.024], [1.02, 3.897, 17.345], [10.113, 3.78, 19.092], [3.378, 2.088, 19.594], [2.762, 5.925, 16.035], [1.688, 2.074, 23.229], [8.273, 10.723, 17.58], [6.938, 5.573, 23.227], [3.429, 3.741, 17.696], [11.308, 10.57, 17.044], [5.468, 9.15, 15.886], [4.13, 3.469, 14.714], [4.915, 6.694, 14.373], [8.778, 9.383, 13.191], [5.808, 9.04, 19.026], [1.525, 10.555, 15.27], [7.115, 10.032, 16.075], [1.981, 4.086, 15.022], [7.313, 5.562, 17.92], [8.387, 8.674, 15.418], [0.237, 3.061, 14.224], [2.393, 1.72, 15.682], [7.446, 5.475, 15.933], [3.43, 7.491, 17.871], [10.583, 5.944, 14.569], [7.226, 10.87, 14.443], [5.622, 4.815, 13.85], [8.239, 2.323, 15.899], [8.643, 4.011, 17.819], [6.184, 3.933, 17.668], [8.031, 6.668, 13.616], [4.884, 7.398, 19.158], [8.046, 3.984, 13.414], [4.709, 1.392, 14.806]]}, "run_times": ["melt and quench of 2 cells with the learned potential PET-MAD, 64 runs (168 atoms): 2,312 to 5,656 s each on 4 vCPUs (AMD EPYC, Intel Xeon).", "r²SCAN relaxation in VASP, 128 runs (168 atoms): 1,260 to 5,704 s each on 16 vCPUs (AMD EPYC, Intel Xeon).", "HSE06 single point in VASP, 4 runs (168 atoms): 2,047 to 4,325 s each on 16 vCPUs (AMD EPYC)."]}